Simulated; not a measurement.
{"formula": "VCu6Zn5", "space_group": "Cmmm", "property": "Bader charges", "method": {"name": "r²SCAN, with Bader's analysis of the density", "program": "our DFT code", "known_error": "In our tests on over 100 crystals, our DFT code's and VASP's mean charges of an element differed by 0.01 e in the median, and by about 0.3 e at most, in perchlorates, where our DFT code's match a calculation with all the electrons."}, "notes": ["Sites are numbered by element in the order of the structure's list, and are given only where an element's atoms differ by 0.05 e or more.", "A Bader charge is not an oxidation state: in a salt it's usually smaller, and in an alloy it also counts how the atoms share the space.", "Our own script averages the atoms' charges, and gives any maximum of the density on a bond between two like atoms of a non-metal or metalloid to those atoms.", "Electrons between the atoms, as in an electride, count as an atom's unless the density has a maximum there.", "The remaining notes are on the crystal's structure and ground state.", "r²SCAN can give a metal moments that are too large, or that the real one lacks, and can choose the wrong order."], "caution": "The crystal's structure or ground state is in some doubt; see the notes after the results.", "structure": {"cell": {"a": 4.093, "b": 12.234, "c": 6.051}, "sites": [["V", "2a", 0, 0, 0], ["Cu", "4l", 0, 0.5, 0.2569], ["Cu", "8n", 0, 0.1685, 0.2523], ["Zn", "2d", 0, 0, 0.5], ["Zn", "4i", 0, 0.3357, 0], ["Zn", "4j", 0, 0.3341, 0.5]], "relaxed_in": "r²SCAN", "starting_structure": "a calculated one from the Alexandria database"}, "values": {"mean_charges_e": {"V": 0.97, "Cu": -0.28, "Zn": 0.14}, "charges_of_unlike_sites_e": {"Cu1": -0.33, "Cu2": -0.25, "Zn1": 0.09, "Zn2": 0.11, "Zn3": 0.19}, "mean_basin_volumes_Å3": {"V": 10.9, "Cu": 13.1, "Zn": 12.4}}, "ground_state": {"method": "r²SCAN", "program": "our DFT code", "energy_above_hull_meV_per_atom": 50, "magnetic_order": "antiferromagnetic"}, "notes_on_the_results": {"notes": ["The remaining notes are on the crystal's structure and ground state.", "In its magnetic order, a distortion strains the crystal by up to 0.3%, which is averaged out in the structure that is given."]}, "run_times": {"this_property": ["Our DFT code, r²SCAN single point with Bader charges (24 atoms, 288 k-points, spin-polarised): 2.6 min on 16 vCPUs (Intel Xeon)."]}}